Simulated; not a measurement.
{"formula": "Ag2Pu2O7", "space_group": "C2/m", "property": "altermagnetism and spin splitting", "method": {"name": "r²SCAN+U (U = 1 eV on Pu)", "program": "dft", "known_error": "Its classing of a given order agreed with a second analysis for all 137 antiferromagnets in our tests, so it is as sure as the calculated order and structure."}, "notes": ["The values leave out spin–orbit coupling.", "The remaining notes are on the crystal's structure and ground state.", "The moments on plutonium are the spins alone, without the orbital moment, which opposes the spin and is usually as large or larger. The real moments on plutonium, and their order, may be quite different, or they may vanish.", "With spin–orbit coupling a gap in r²SCAN+U is usually too narrow, so it needn't be nearer the real one than the gap without.", "r²SCAN+U can choose the wrong magnetic order, or give one to a crystal that really has none."], "caution": "The crystal's structure or ground state is in some doubt; see the notes after the results.", "values": {"is_altermagnet": false, "largest_spin_moment_within_a_sphere_μB": 2.53, "best_other_order_less_best_altermagnet_meV_per_magnetic_atom": -7.6}, "structure": {"cell": {"a": 12.687, "b": 8.051, "c": 6.632, "beta": 110.8}, "sites": [["Ag", "2a", 0, 0, 0], ["Ag", "2b", 0, 0.5, 0], ["Ag", "4h", 0, 0.2503, 0.5], ["Pu", "4e", 0.25, 0.25, 0], ["Pu", "4i", 0.2592, 0, 0.5475], ["O", "4i", 0.1045, 0, 0.4518], ["O", "4i", 0.2826, 0, 0.9287], ["O", "4i", 0.4169, 0, 0.6316], ["O", "8j", 0.0945, 0.2097, 0.8874], ["O", "8j", 0.2498, 0.2852, 0.7002]], "relaxed_in": "r²SCAN+U (U = 1 eV on Pu)", "starting_structure": "a guess, made by putting other elements into another crystal's structure, and relaxing or resizing it with learned potentials"}, "ground_state": {"method": "r²SCAN+U", "program": "dft", "energy_above_hull_meV_per_atom": 99, "magnetic_order": "antiferromagnetic"}, "notes_on_the_results": {"notes": ["In the calculated order, spins are parallel out to 4.03 Å, and opposed in all of the Pu2–Pu2 pairs at 4.07 Å and in all of the Pu1–Pu2 pairs at 4.12 Å. An element's sites are numbered as they come in the structure. The real crystal's pattern can be another.", "It isn't an altermagnet, since a translation takes one spin's atoms to the other's, which makes the two spins' bands the same at every k-point. Of the orders that were searched, the best altermagnet lies 7.6 meV per Pu higher. That compares the best order of each sort on the structure and k-points of the search's rougher runs, and so leaves out what each gains by relaxing.", "The remaining notes are on the crystal's structure and ground state.", "The ground state's band edges weren't searched for again with spin–orbit coupling, so its gap with that may be too wide."]}}